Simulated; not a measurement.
{"formula": "MgFeRh4Ga2", "space_group": "P4/mmm", "property": "orbital make-up of the electronic states", "method": {"name": "r²SCAN, with Löwdin's projections of the states", "program": "our DFT code", "known_error": "In our tests on 61 crystals, our DFT code and VASP agreed within 0.05 eV on a centre and 1 point on a share nine times in ten, but another choice of orbitals often changes a share by 10 to 60% of itself, and typically moves a centre by 0.1 eV, or by 0.3 for an early metal's d and 0.7 for a metal's p."}, "notes": ["Our DFT code projects the states on free atoms' orbitals, made orthogonal by Löwdin's method, and our own script averages over energy, so counts and shares are approximate.", "A shell's centre is the mean energy of the middle 80% of its filled states, over all its element's atoms, and its marks are the means around their 10% and 90% points. Its count includes its share of the bonds, so a formally empty shell has one too.", "Energies are from the Fermi level, and states are counted down to −12 eV, or −17 for Ga 4s and Ga 4p. A shell may have gaps between its marks, so its centre is a mean and needn't be a level. Weight in a distant band can pull a mark far out, and the centre too.", "Densities of states are of both spins, and are converged to about 5%, except beside narrow peaks and in dips. Those at the Fermi level are averaged over about 0.1 eV, so beside a steep edge they take in its tail.", "The rest of the states lies in shells that aren't named, such as most elements' outer s, or in no orbital, as between the atoms. Most metals' empty p shells aren't projected on, so their neighbours' counts and shares take in part of that weight.", "The remaining notes are on the crystal's structure and ground state.", "r²SCAN can give a metal moments that are too large, or that the real one lacks, and can choose the wrong order."], "structure": {"cell": {"a": 4.252, "c": 6.022}, "sites": [["Mg", "1a", 0, 0, 0], ["Fe", "1d", 0.5, 0.5, 0.5], ["Rh", "4i", 0, 0.5, 0.2568], ["Ga", "1b", 0, 0, 0.5], ["Ga", "1c", 0.5, 0.5, 0]], "relaxed_in": "r²SCAN", "starting_structure": "a calculated one from the Open Quantum Materials Database"}, "values": {"filled_shells": {"Fe 3d": {"electrons_per_atom": 6.4, "centre_eV": -3.85, "lower_mark_eV": -5.4, "upper_mark_eV": -1.4}, "Rh 4d": {"electrons_per_atom": 8.5, "centre_eV": -2.67, "lower_mark_eV": -4.9, "upper_mark_eV": -1.1}, "Ga 4s": {"electrons_per_atom": 1.2, "centre_eV": -7.4, "lower_mark_eV": -8.9, "upper_mark_eV": -2.7}, "Ga 4p": {"electrons_per_atom": 2.4, "centre_eV": -3.87, "lower_mark_eV": -6.0, "upper_mark_eV": -1.2}}, "states_at_the_fermi_level_per_eV_per_atom": 0.15, "mean_states_per_eV_per_atom_in_ranges_from_the_fermi_level": {"−1.5 to 0 eV": 0.73, "−0.3 to 0 eV": 0.24, "0 to 0.3 eV": 0.13, "0 to 1.5 eV": 0.56}, "shares_at_the_fermi_level_percent": {"Rh 4d": 51, "Fe 3d": 17, "Ga 4p": 16, "Ga 4s": 4, "the rest": 12}, "states_at_the_fermi_level_per_eV_per_atom_of_its_element": {"Fe 3d": 0.21, "Rh 4d": 0.16, "Ga 4s": 0.025, "Ga 4p": 0.1}}, "ground_state": {"method": "r²SCAN", "program": "our DFT code", "energy_above_hull_meV_per_atom": 0, "magnetic_order": "ferromagnetic"}, "notes_on_the_results": {"notes": ["Within 1.5 eV of the Fermi level the density of states, per eV and atom and averaged over about 0.1 eV, is highest (1.43) at the lower end of that range. Within 1.5 eV of the Fermi level it is lowest (0.12) at +0.30 eV."]}, "run_times": {"this_property": ["Our DFT code, r²SCAN single point with density of states (8 atoms, 384 k-points, 2,816-point k-mesh for the density of states, spin-polarised): 30 s on 16 vCPUs (AMD EPYC)."]}}